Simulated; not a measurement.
{"formula": "W2MoTe4Se2", "space_group": "P-6m2", "property": "band gap under pressure", "method": {"name": "r²SCAN+rVV10, from cells of slightly less and more volume with the shape and atoms relaxed, at 0 K", "program": "dft", "known_error": "In our tests of r²SCAN on nine mostly stiff crystals without moments, the gap's dE/d ln V was on average 1.0 eV from the measured one and its dE/dP 7 meV per GPa, though a soft crystal's error per GPa can be many times that."}, "notes": ["Its molecules, chains or layers are only weakly bound to one another, so the modulus, and any slope per GPa, is rough.", "The remaining notes are on the crystal's structure and ground state.", "With spin–orbit coupling a gap in r²SCAN+rVV10 is usually too narrow, so it needn't be nearer the real one than the gap without."], "caution": "Some of these results are doubtful; see the notes after them.", "values": {"gap_slope_with_pressure_meV_per_GPa": 50.5, "gap_slope_with_log_volume_eV": -1.6, "least_direct_gap_slope_with_log_volume_eV": -1.6, "hydrostatic_bulk_modulus_GPa": 31.6}, "structure": {"cell": {"a": 3.457, "c": 21.459}, "sites": [["W", "2g", 0, 0, 0.3161], ["Mo", "1c", "1/3", "2/3", 0], ["Te", "2h", "1/3", "2/3", 0.2307], ["Te", "2h", "1/3", "2/3", 0.4015], ["Se", "2g", 0, 0, 0.075]], "relaxed_in": "r²SCAN+rVV10", "starting_structure": "a calculated one from the Alexandria database"}, "ground_state": {"method": "r²SCAN+rVV10", "program": "dft", "energy_above_hull_meV_per_atom": 76, "band_gap_eV": 0.25, "band_gap_with_spin_orbit_eV": 0.0, "magnetic_order": "none"}, "notes_on_the_results": {"notes": ["With 1% less and more volume (steps of 0.01 in ln V), and the shape and atoms relaxed, the pressure changes by +0.34 and −0.29 GPa, which is a bulk modulus of 31.6 GPa. Each 1% of volume changes a by 0.14% and c by 0.71%.", "The r²SCAN+rVV10 gap changes by +16 meV when squeezed and by −16 meV when stretched, so dE/d ln V is −1.60 eV and dE/dP is 50.5 meV per GPa.", "The gap stays direct, so the least direct gap has nearly the same slope.", "Its elastic constants didn't settle whether the structure is mechanically stable, and these results are for it with its symmetry kept.", "Spin–orbit coupling closes the gap in r²SCAN+rVV10, so these values, which leave it out, may be far off.", "The remaining notes are on the crystal's structure and ground state.", "Another structure of this formula, one from the Materials Project in space group P3m1, lies 24 meV per atom below the crystal.", "In r²SCAN+rVV10, a gap as narrow as this crystal's is often half the real one, or less."]}, "run_times": {"this_property": ["r²SCAN+rVV10 relaxation in a fixed cell, 7 runs (9 atoms, 242 k-points): from 7 s (1 step) to 33 s (6 steps) on 16 vCPUs (Intel Xeon), summing to 2.1 min.", "r²SCAN+rVV10 single point with band energies, 3 runs (9 atoms, 162 k-points, bands at 82 k-points): 14 to 15 s each on 16 vCPUs (Intel Xeon), summing to 43 s.", "Together these used 45 vCPU-minutes."]}}